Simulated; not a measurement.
{"formula": "Te", "space_group": "P3_121", "property": "point defect", "of": {"defect": "As on Te's site"}, "method": {"name": "HSE06 supercell at one k-point, with the atoms relaxed from where r²SCAN+rVV10 left them after a search in PBEsol, and corrected for its size, with r²SCAN+rVV10's changes of energy in a larger supercell of 117 atoms", "program": "VASP 6.6.1, with our DFT code for the band gap and the permittivities, our DFT code for the step to the valence-band top and the gap's change on relaxing, and pydefect 0.10.1 for the correction", "known_error": "Only two deep acceptors' levels were checked, which were 0.06 and 0.13 eV deeper than measured; those tests had no larger supercell and no relaxation in the hybrid. Any check of this hybrid's levels against measurement, here or in the notes, used r²SCAN's step from the supercell's highest filled level to the valence-band top. None was repeated with the hybrid's own step, which is used here. That step is calculated in our DFT code, and is taken to be the same in VASP."}, "notes": ["Only the nearest neighbours are listed, so longer bonds may be left out.", "A shallow level's depth isn't the hybrid's own, since the model takes its mass and permittivity from the study in r²SCAN.", "The remaining notes are on the crystal's structure and ground state.", "The ground state's two gaps alone don't show whether spin–orbit coupling has inverted the bands.", "With spin–orbit coupling a gap in r²SCAN+rVV10 is usually too narrow, unless the bands are inverted, so it needn't be nearer the real one than the gap without."], "caution": "Some of these results are doubtful; see the notes after them.", "values": {"host_band_gap_eV": 0.6, "stable_charges": [0, -1], "transition_levels": [{"charges": "0/-1", "above_valence_band_eV": 0.0, "below_conduction_band_eV": 0.6, "kind": "shallow acceptor"}]}, "structure": {"cell": {"a": 4.466, "c": 5.949}, "sites": [["Te", "3a", 0.2649, 0, "1/3"]], "relaxed_in": "r²SCAN+rVV10", "starting_structure": "a measured one from the Crystallography Open Database"}, "ground_state": {"method": "r²SCAN+rVV10", "program": "our DFT code", "energy_above_hull_meV_per_atom": 0, "magnetic_order": "none"}, "notes_on_the_results": {"notes": ["Charges from +1 to −1 were calculated, in a supercell of 54 atoms whose images lie 13.4 Å apart. There, at one mean-value k-point, away from Γ, VASP relaxed eight defect structures with PBEsol, and then, with r²SCAN+rVV10, the best at each charge that the defect held. A relaxation stops, often at its first step in the second functional, once it is predicted to gain under 4 meV more in the first or 8 meV in the second, and that gain is counted. One that runs out of steps may have up to 50 meV left. The size correction (after Kumagai and Oba) uses a static permittivity of 38 to 54 by axis. Across a direct gap of only 0.34 eV that permittivity may be too large, and so the correction too small.", "VASP then relaxed the perfect cell and two of the defect's structures in HSE06, on the same lattice but without dispersion forces. The perfect cell's atoms moved by up to 0.04 Å, which gained 0.27 eV, and the defect's structures were given the same moves beforehand. The valence-band top is the perfect cell's highest level, moved by HSE06's own step from its k-point to the true top, and the gap of 0.6 eV is HSE06's by our DFT code. These values leave out spin–orbit coupling, which narrows the ground state's gap by 0.18 eV. The step from the perfect cell's highest filled level to the valence-band top is 0.35 eV, by two HSE06 runs in our DFT code: the relaxed perfect supercell at its one k-point, and the crystal's own cell on a k-mesh, with its atoms given that part of the supercell's moves which keeps the crystal's symmetry. Having only one k-point shifts that level, usually downwards through the exact exchange, and counting the step from it cancels that error.", "With r²SCAN+rVV10, VASP also relaxed the states that are stable or nearly so in a larger supercell, of 117 atoms whose images lie 17.2 Å apart, and corrected them likewise. That changed their energies by +0.06 eV at −1. HSE06 wasn't run in that cell, and its energies at those charges are given the same changes.", "As the Fermi level rises through the gap, the defect's charge goes from 0 to −1. (0/−1) is shallow: no deeper state of its hole was found, and a hydrogen-like model with a calculated band mass of 0.28 free-electron masses binds it by under 0.01 eV. No positive state was found to be stable in the gap.", "Counting from the valence-band top, the study from r²SCAN+rVV10's energies, in the same gap, has (0/−1) shallow, under 0.01 eV from the valence-band top by a hydrogen-like model.", "At a charge of −1, it has 3 Te at 2.63 to 3.20 Å, where Te had 2 Te at 2.81 Å.", "In HSE06 some of the charge is in a band at a charge of 0, so that state is left out.", "The defect's own relaxation in HSE06 gained 0.01 eV at −1.", "These further numbers aren't settled. A state at a charge of 0 isn't counted, since some of the charge is in a band. If it is counted, then by HSE06's own states, at 0 and −1, (0/−1) lies 0.15 eV inside the valence band. The energy of so spread a hole depends on the cell. At its one k-point, the perfect crystal's highest filled level lies 0.35 eV below the valence-band top, and the hole gains up to 0.07 eV by exchange with itself.", "The remaining notes are on the crystal's structure and ground state.", "Learned potentials relaxed some other structures of this formula and put them higher, and DFT didn't calculate them, so one may still be lower.", "In r²SCAN+rVV10, a gap as narrow as this crystal's is often half the real one, or less."]}, "run_times": {"this_property": ["Our DFT code, r²SCAN single point, 2 runs (3 atoms): 4 s (100 k-points) and 4 s (525 k-points) on 4 vCPUs.", "Our DFT code, r²SCAN single point with band energies, 5 runs (3 atoms): from 6 s (288 k-points, bands at 14 k-points) to 12 s (288 k-points, bands at 132 k-points) on 4 vCPUs, summing to 43 s.", "Our DFT code, HSE06 single point with band energies (3 atoms, 144 k-points, bands at 3 k-points): 27 s on 16 vCPUs (AMD EPYC).", "Our DFT code, r²SCAN DFPT Γ-point phonons, permittivity and Born charges with their ground state (3 atoms, 525 k-points, 972-point k-mesh for the density and further k-points of its own for the field's response): 2.9 min on 4 vCPUs (Intel Xeon Platinum 8259CL).", "pydefect, finite-size charge corrections, 9 runs: 2 to 3 s each on 4 vCPUs (AMD EPYC), summing to 19 s.", "Our DFT code, HSE06 single point of the perfect supercell for the step to the valence-band top (54 atoms, 1 k-point): 19 s on 16 vCPUs (Intel Xeon).", "Our DFT code, HSE06 single point with band edges, on the relaxed atoms, for the step to the valence-band top (3 atoms, 245 k-points): 10 s on 16 vCPUs (Intel Xeon).", "Our DFT code, HSE06 single point with band edges for the step to the valence-band top (3 atoms, 245 k-points): 51 s on 16 vCPUs (Intel Xeon).", "Its runs, timed or not, include those on the perfect crystal, and the semilocal search for the defect's structures."]}}